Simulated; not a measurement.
{"formula": "Rh2ZnIn2", "space_group": "Immm", "property": "relaxed structure and formation energy", "method": {"name": "r²SCAN", "program": "dft", "known_error": "On alloys and other crystals with few anions or none in our tests, it missed measured formation enthalpies by 0.05 eV per atom and volumes by 1.5% on average. Its competing phases and elements may have used any of our builds. Put on one zero, their energies agreed within 0.13 meV per atom in nine of ten, but about one magnetic run in fifty ended in another state."}, "notes": ["A learned potential took the relaxation's first steps, and DFT finished it. No distortion of lower symmetry was looked for, except any that an order of spins or orbitals brings, so the crystal may be unstable against one.", "The hull is built from a list of measured and predicted phases of these elements, in the same method. Most of those were relaxed by a learned potential and then loosely by DFT, which in a few left the potential's cell as it was.", "In our tests the cohesive energies of 22 transition metals missed by 0.4 eV per atom on average, and a compound carries its elements' errors in proportion.", "The states at the Fermi level are averaged over about 0.1 eV.", "The formation energy is relative to fcc Rh, hcp Zn and tetragonal In.", "Our list of phases has no other structure of this formula, so none was compared."], "structure": {"cell": {"a": 3.907, "b": 5.803, "c": 7.605}, "sites": [["Rh", "4g", 0, 0.2657, 0], ["Zn", "2b", 0, 0.5, 0.5], ["In", "4i", 0, 0, 0.2995]], "relaxed_in": "r²SCAN", "before_relaxation": {"source": "a calculated one from the Alexandria database", "space_group": "Immm", "cell": {"a": 3.957, "b": 5.853, "c": 7.679}, "sites": [["Rh", "4g", 0, 0.2666, 0], ["Zn", "2b", 0, 0.5, 0.5], ["In", "4i", 0, 0, 0.2992]]}}, "values": {"formation_energy_eV_per_atom": -0.432, "energy_above_hull_meV_per_atom": 47, "cohesive_energy_eV_per_atom": 3.86, "band_gap_eV": 0.0, "states_at_fermi_level_per_eV_per_atom": 0.31, "unenhanced_sommerfeld_coefficient_mJ_per_K2_per_mol_of_atoms": 0.74, "density_g_per_cm3": 9.65, "volume_Å3_per_atom": 17.24, "magnetic_order": "none", "dimensions_of_bonding": 3, "is_polar": false, "nearest_neighbours_Å": {"Rh–Zn": 2.49, "Rh–In": 2.75}, "neighbours": {"Rh": "2 Zn at 2.49 Å, 2 Rh at 2.72 and 3.08 Å and 6 In (2 at 2.75 and 4 at 2.83 Å)", "Zn": "4 Rh at 2.49 Å and 8 In (4 at 3.00 and 4 at 3.28 Å)", "In": "6 Rh (2 at 2.75 and 4 at 2.83 Å), 4 Zn (2 at 3.00 and 2 at 3.28 Å) and 1 In at 3.05 Å"}, "shortest_distances_of_other_pairs_Å": {"Zn–Zn": 3.91}, "lowest_mixture_of_other_formulas": [{"formula": "Rh5In6", "space_group": "P-3m1", "share_of_atoms": 0.686, "formation_energy_eV_per_atom": -0.512, "structure_is_from": "our own calculations"}, {"formula": "Rh2Zn5", "space_group": "Pbam", "share_of_atoms": 0.273, "formation_energy_eV_per_atom": -0.411, "structure_is_by_analogy": true}, {"formula": "Rh2ZnIn5", "space_group": "P4_2/m", "share_of_atoms": 0.042, "formation_energy_eV_per_atom": -0.394, "structure_is_by_analogy": true}], "energy_above_that_mixture_meV_per_atom": 47}, "notes_on_the_results": {"notes": ["No lower state came from starting with parallel spins."]}, "run_times": {"relaxation_and_ground_state": ["The learned potential PET-MAD, first guess at the structure, which DFT may not use (5 atoms): 11 s on 4 vCPUs (AMD EPYC).", "r²SCAN single point, 5 runs (5 atoms): from 7 s (96 k-points, spin-polarised) to 13 s (1,215 k-points) on 4 vCPUs (AMD EPYC), summing to 46 s.", "r²SCAN relaxation (5 atoms, 576 k-points, 6 steps): 19 s on 4 vCPUs (AMD EPYC).", "r²SCAN single point with band energies (5 atoms, 576 k-points, bands at 356 k-points): 20 s on 4 vCPUs (AMD EPYC).", "Together these used 6.4 vCPU-minutes."]}}